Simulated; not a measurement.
{"formula": "NiPSe3", "space_group": "C2/m", "property": "lattice thermal conductivity", "of": {"temperature_K": 300}, "method": {"name": "the phonons' Boltzmann equation with three-phonon, four-phonon and isotope scattering but none by spins, and wave-like tunnelling between branches, on forces from r²SCAN+rVV10", "program": "The DFT code, phono3py 4.13 and FourPhonon 1.3, with our own scripts for the force constants", "known_error": "In our test of r²SCAN+rVV10 near 300 K on 14 crystals of layers or chains, and none of molecules, it was typically a factor of 1.4 from the measured value, and mostly too high. None of those was a metal or a magnet, or held hydrogen."}, "notes": ["The crystal is taken as perfectly ordered, and any mixing of its elements on one kind of site, as in a solid solution, would usually lower the conductivity, and greatly if their masses differ widely.", "The conductivity is a mean over directions, for the perfect lattice as it is at 0 K, whether or not that survives to this temperature.", "The force constants were fitted to the forces in 70 randomly displaced supercells, with Born charges found by perturbation theory with PBEsol+U, on the crystal as relaxed in that, with a U of 6.2 eV on Ni.", "Across weak bonds the value is the least sure: in three layered crystals, other random supercells moved it by 11 to 24%, and the ratio of the best direction to the worst by up to 37%.", "The forces are those of the antiferromagnetic state that was calculated, at 0 K. Heat that the spins carry is left out, and so is their scattering of phonons. That scattering would lower the lattice's part, above all where the spins are disordered. In our test at 300 K, MnF₂, MnO and MnTe, and NiO and Fe₂O₃ with a U, came out at 0.7 to 1.4 times their measured conductivities, but Cr₂O₃ at 3.4 times.", "The strongest bonds set the cubic forces' share, which says little of a loosely held atom.", "The carriers' medians are weighted by the heat that each mode carries, and that of the free path needn't be the product of the other two. These medians follow whichever modes still carry the heat, so more scattering can raise them.", "The carriers' speed along a direction is only its part that way, and the figures that name no direction are of the mean.", "Branches are counted from the lowest at each wavevector.", "The phonons' mesh has 990 wavevectors, and a listed mode's share of the heat is that of all its equivalent wavevectors together. The modes nearest Γ also stand for the longer waves that the mesh misses, so their shares, and those of the lowest frequencies, depend on the mesh.", "Tunnelling between branches is in the conductivity, and is left out of the shares of the heat and of the medians.", "The grains' walls are taken to scatter every phonon. The values by axis within one grain have the bulk crystal's tunnelling.", "An element's sites are numbered in the order in which the structure lists them.", "The heat capacity and the diffusivity too are the vibrations' alone.", "Wavevectors q are in the reciprocal axes of the conventional cell.", "The remaining notes are on the crystal's structure and ground state.", "Without a U, the gap in r²SCAN+rVV10 of a compound with moments on an open d shell can be several times too narrow.", "r²SCAN+rVV10 can choose the wrong magnetic order, or give one to a crystal that really has none."], "structure": {"cell": {"a": 6.132, "b": 10.626, "c": 6.886, "beta": 106.75}, "sites": [["Ni", "4g", 0, 0.167, 0], ["P", "4i", 0.4456, 0, 0.8339], ["Se", "4i", 0.2284, 0, 0.2412], ["Se", "8j", 0.2465, 0.175, 0.7594]], "relaxed_in": "r²SCAN+rVV10", "starting_structure": "a calculated one from the Materials Project"}, "values": {"conductivity_W_per_m_K": 7.7, "conductivity_by_axis_W_per_m_K": {"a": 11, "b": 10, "c": 2.3}, "principal_conductivities_W_per_m_K": [1.5, 10, 11], "isotopically_pure_conductivity_W_per_m_K": 7.9, "conductivity_in_100_nm_grains_W_per_m_K": 4.4, "conductivity_by_axis_within_one_100_nm_grain_W_per_m_K": {"a": 6.5, "b": 6.1, "c": 1.2}, "frequency_below_which_heat_is_carried_in_100_nm_grains_cm-1": {"50%": 59, "90%": 107}, "percent_of_heat_by_the_lowest_three_branches_in_100_nm_grains": 77, "lattice_thermal_diffusivity_mm2_per_s": 4.4, "isochoric_heat_capacity_MJ_per_m3_K": 1.76, "heat_carriers": {"median_free_path_nm": 73, "median_speed_km_per_s": 2.6, "median_lifetime_ps": 22, "percent_of_heat_capacity_that_carries_half_the_heat": 1.3}, "heat_carriers_along_the_best_direction": {"median_speed_km_per_s": 2.3, "median_lifetime_ps": 21, "percent_of_heat_capacity_that_carries_half_the_heat": 0.81}, "heat_carriers_along_the_worst_direction": {"median_speed_km_per_s": 1.5, "median_lifetime_ps": 57, "percent_of_heat_capacity_that_carries_half_the_heat": 0.11}, "frequency_below_which_heat_is_carried_cm-1": {"50%": 48, "90%": 98}, "percent_of_heat_by_frequency_cm-1": {"0 to 20": 8, "20 to 40": 30, "40 to 60": 27, "60 to 80": 20, "80 to 100": 5, "100 to 120": 5, "over 120": 4}, "percent_of_heat_by_branch": {"1": 21, "2": 28, "3": 36, "4": 3, "5": 1, "6": 1, "7 to 30": 10}, "modes_that_carry_the_most_heat": [{"branch": 3, "at": "q = (0, 1/5, 1/9)", "equivalent_wavevectors": 4, "frequency_cm-1": 33, "speed_km_per_s": 4.8, "lifetime_ps": 52, "percent_of_heat": 2.1}, {"branch": 3, "at": "q = (0, 1/5, 0)", "equivalent_wavevectors": 2, "frequency_cm-1": 32, "speed_km_per_s": 4.9, "lifetime_ps": 59, "percent_of_heat": 1.6}, {"branch": 3, "at": "q = (1/11, 0, 0)", "equivalent_wavevectors": 2, "frequency_cm-1": 25, "speed_km_per_s": 5.0, "lifetime_ps": 68, "percent_of_heat": 1.4}, {"branch": 3, "at": "q = (1/11, 0, −1/9)", "equivalent_wavevectors": 2, "frequency_cm-1": 26, "speed_km_per_s": 4.9, "lifetime_ps": 61, "percent_of_heat": 1.4}, {"branch": 3, "at": "q = (1/11, 1/5, 0)", "equivalent_wavevectors": 4, "frequency_cm-1": 40, "speed_km_per_s": 4.8, "lifetime_ps": 33, "percent_of_heat": 1.3}, {"branch": 3, "at": "q = (1/11, 1/5, −1/9)", "equivalent_wavevectors": 4, "frequency_cm-1": 41, "speed_km_per_s": 4.8, "lifetime_ps": 32, "percent_of_heat": 1.2}, {"branch": 2, "at": "q = (1/11, 1/5, 0)", "equivalent_wavevectors": 4, "frequency_cm-1": 25, "speed_km_per_s": 3.0, "lifetime_ps": 62, "percent_of_heat": 0.9}, {"branch": 2, "at": "q = (1/11, 0, 0)", "equivalent_wavevectors": 2, "frequency_cm-1": 15, "speed_km_per_s": 3.0, "lifetime_ps": 120, "percent_of_heat": 0.9}], "heat_capacity_weighted_anharmonic_linewidth_percent_of_frequency": 1.0, "cubic_forces_at_classical_thermal_displacements_percent_of_harmonic": 16, "four_phonon_percent_of_heat_carrying_phonons_scattering": 6, "tunnelling_percent_of_conductivity": 2}, "ground_state": {"method": "r²SCAN+rVV10", "program": "dft", "energy_above_hull_meV_per_atom": 0, "magnetic_order": "antiferromagnetic"}, "notes_on_the_results": {"notes": ["The direction of the lowest principal value lies along the normal to a and b.", "The conductivity would be 8% higher without four-phonon scattering, and 4% lower in the relaxation-time approximation.", "Our own correction for the longest sound waves, which phono3py's mesh samples poorly, gives 9% of the conductivity.", "By the fitted force constants, the lowest optical mode at Γ is 85 cm⁻¹, with 73% of its kinetic energy on Se (69% on Se2) and 26% on Ni; and the lowest mode of the waves that double the cell, at q = (0, 0, 1/2), is 20 cm⁻¹, moving the atoms mostly along a, with 72% of its kinetic energy on Se (49% on Se2 and 24% on Se1) and 18% on Ni. Under 40 cm⁻¹ the fit can be off by tens of cm⁻¹, and can hide a weak instability.", "A separate calculation of its harmonic spectrum, by frozen waves, found no imaginary mode at its own wavevectors."]}, "run_times": {"this_property": ["Drawing of randomly displaced supercells: 2 s on 4 vCPUs (Intel Xeon).", "r²SCAN+rVV10 single point, 74 runs (spin-polarised): from 33 s (60 atoms, 6 k-points) to 3.1 min (100 atoms, 6 k-points) on 16 vCPUs, summing to 1.8 h.", "PBEsol+U single point (20 atoms, 24 k-points, spin-polarised): 22 s on 4 vCPUs (AMD EPYC).", "PBEsol+U relaxation, 2 runs (20 atoms, spin-polarised): 20 s (90 k-points, 2 steps) and 25 s (24 k-points, 8 steps) on 16 vCPUs (AMD EPYC).", "PBEsol+U single point with band energies, 3 runs (20 atoms, 90 k-points, spin-polarised): from 37 s (bands at 81 k-points) to 40 s (bands at 65 k-points) on 16 vCPUs (AMD EPYC), summing to 1.9 min.", "PBEsol+U DFPT permittivity and Born charges with their ground state (20 atoms, 60 k-points, 480-point k-mesh for the field's response in a reduced basis, spin-polarised): 16 min on 32 vCPUs (Intel Xeon).", "phono3py and FourPhonon, phonon Boltzmann transport with three-phonon scattering and randomly sampled four-phonon processes, after a fit of force constants to given forces (10 atoms, 990 three-phonon q-points): 6.0 min on 16 vCPUs (Intel Xeon).", "Together these used 40 vCPU-hours."]}}